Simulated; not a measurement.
{"formula": "NaAg2GeF8", "space_group": "P2/m", "property": "band gap", "method": {"name": "HSE06, without phonons or spin–orbit coupling", "program": "dft", "known_error": "We have no test on such magnets, and in our tests on 44 magnetic insulators of 3d metals HSE06 missed the measured gap by 0.7 eV on average."}, "notes": ["Whether the gap is direct is judged in the zone of the magnetic cell, which is twice as large as the crystal's primitive cell and folds its bands.", "The remaining notes are on the crystal's structure and ground state.", "r²SCAN+rVV10 can choose the wrong magnetic order, or give one to a crystal that really has none."], "caution": "The crystal's structure or ground state is in some doubt; see the notes after the results.", "structure": {"cell": {"a": 4.849, "b": 6.799, "c": 5.084, "beta": 95.42}, "sites": [["Na", "1a", 0, 0, 0], ["Ag", "2l", 0.5, 0.2546, 0.5], ["Ge", "1b", 0, 0.5, 0], ["F", "2m", 0.3741, 0, 0.2651], ["F", "2n", 0.3278, 0.5, 0.214], ["F", "4o", 0.1251, 0.3097, 0.7986]], "relaxed_in": "r²SCAN+rVV10", "starting_structure": "a calculated one from the Alexandria database"}, "values": {"band_gap_eV": 1.26, "gap_type": "indirect, but nearly direct", "least_direct_gap_eV": 1.28, "sizes_of_the_largest_moments_within_atomic_spheres_μB": {"Ag": 0.31, "F": 0.16}}, "ground_state": {"method": "r²SCAN+rVV10", "program": "dft", "energy_above_hull_meV_per_atom": 57, "band_gap_eV": 0.62, "magnetic_order": "antiferromagnetic", "kind_of_order_is_decided_in_this_method": false}, "notes_on_the_results": {"notes": ["The remaining notes are on the crystal's structure and ground state.", "The crystal's relaxation moved far from the starting structure.", "The magnetic order is undecided, since the lowest states are too close to rank with confidence.", "The gap depends on the order: in r²SCAN+rVV10 and on the same k-points, another state, with a net moment of 1.0 μB per formula unit, has a gap that is 0.20 eV narrower."]}, "run_times": {"this_property": ["HSE06 single point with band energies (24 atoms, 3×3×3 k-mesh, bands at 6 k-points, spin-polarised): 76 s on 16 vCPUs (Intel Xeon)."]}}